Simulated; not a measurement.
{"formula": "Ba3Sr2LaTe6", "space_group": "C2/m", "property": "plasma frequency and Fermi velocity", "method": {"name": "r²SCAN+rVV10", "program": "The DFT code and BoltzTraP2 26.3.1", "known_error": "In our tests on 28 metals, its plasma frequencies missed the measured ones by 13% in the median and were mostly too high, most of all in the magnets Fe and FeSn, at 1.7 and 2.6 times the measured."}, "notes": ["BoltzTraP2 interpolated the bands from 348 irreducible k-points. The sums over the Fermi surface are at 300 K, without spin–orbit coupling. The plasma frequency is Drude's, unscreened. All electrons are taken to have one mean free path λ, which isn't calculated. Correlations that make electrons heavier are left out."], "values": {"plasma_frequency_eV": 2.2, "rms_fermi_velocity_1e5_m_per_s": 5.43, "resistivity_times_mean_free_path_1e-16_ohm_m2": 56.7, "lowest_plasma_frequency_eV": 1.88, "highest_plasma_frequency_eV": 2.39, "resistivity_times_mean_free_path_along_best_axis_1e-16_ohm_m2": 49.8, "resistivity_times_mean_free_path_along_worst_axis_1e-16_ohm_m2": 75.4}, "structure": {"cell": {"a": 20.956, "b": 4.78, "c": 9.63, "beta": 103.68}, "sites": [["Ba", "2a", 0, 0, 0], ["Ba", "4i", 0.3322, 0, 0.6675], ["Sr", "4i", 0.3331, 0, 0.1652], ["La", "2c", 0, 0, 0.5], ["Te", "4i", 0.1605, 0, 0.5891], ["Te", "4i", 0.1695, 0, 0.0757], ["Te", "4i", 0.4976, 0, 0.2641]], "relaxed_in": "r²SCAN+rVV10", "starting_structure": "a calculated one from the Alexandria database"}, "ground_state": {"method": "r²SCAN+rVV10", "program": "dft", "energy_above_hull_meV_per_atom": 20, "magnetic_order": "none"}, "notes_on_the_results": {"notes": ["The plasma frequency is 2.39 eV along b, 2.29 along c and 1.88 normal to the bc plane, with a root mean square of 2.20. On their own k-mesh, these sums have 0.24 states per eV and atom at the Fermi level.", "The resistivity times λ is 49.8 × 10⁻¹⁶ Ω m² along b, 51.2 along c and 75.4 normal to the bc plane, with a harmonic mean of 56.7.", "The remaining notes are on the crystal's structure and ground state.", "The ground state's Fermi level lies about 0.6 eV above a gap of about 1.6 eV, with 1 electron between them for every 12 atoms."]}, "run_times": {"this_property": ["r²SCAN+rVV10 single point with band energies, 5 runs (12 atoms, 96 k-points): from 14 s (bands at 50 k-points) to 68 s (bands at 320 k-points) on 16 vCPUs (AMD EPYC), summing to 3.9 min.", "BoltzTraP2, band interpolation and Boltzmann transport, 3 runs (12 atoms, 3 bands): from 2 s (50 irreducible k-points) to 3 s (348 irreducible k-points) on 4 vCPUs (AMD EPYC), summing to 7 s.", "Together these used 62 vCPU-minutes."]}}